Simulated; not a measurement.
{"formula": "CuGa5S8", "space_group": "C2", "property": "piezoelectric response", "method": {"name": "r²SCAN, from the Berry phases and stresses of strained cells, the Born charges and the vibrations at Γ, at 0 K", "program": "dft", "known_error": "In our tests of r²SCAN on three crystals like wurtzite, d₃₃ was 2 to 20% from the measured one, and a soft crystal's coefficients, or those whose electrons' and atoms' parts largely cancel, can be much further off."}, "notes": ["The coefficients are the independent ones of one domain, in Voigt's notation, with x along a and y in the plane of a and b. e is for a held strain, and d for a free crystal. Both change sign in the inverted crystal.", "The remaining notes are on the crystal's structure and ground state.", "r²SCAN puts Cu's and Ag's filled d levels too high, so such a compound's gap is typically 0.6 to 1.1 eV too narrow, and can close."], "caution": "Some of these results are doubtful; see the notes after them.", "values": {"largest_longitudinal_e_C_per_m2": 0.1, "largest_longitudinal_d_pC_per_N": 1.1, "largest_shear_d_pC_per_N": 2.3, "size_of_hydrostatic_d_pC_per_N": 0.2, "largest_longitudinal_g_mV_m_per_N": 13.7, "largest_thickness_coupling_k2_percent": 0.1, "largest_shear_thickness_coupling_k2_percent": 0.2, "largest_clamped_film_e31f_C_per_m2": 0.12, "largest_harvesting_figure_GPa": 0.16, "e_C_per_m2": {"e14": 0.03, "e16": 0.06, "e21": 0.1, "e22": -0.03, "e23": -0.11, "e25": 0.01, "e34": -0.07, "e36": 0.03}, "d_pC_per_N": {"d14": 0.7, "d16": 1.3, "d21": 1.3, "d22": -0.6, "d23": -1.0, "d25": 0.4, "d34": -1.5, "d36": 0.6}, "elastic_constants_GPa": {"C11": 103, "C12": 39.8, "C13": 11.3, "C22": 81.8, "C23": 39.5, "C33": 103, "C44": 43.6, "C55": 19.4, "C66": 43.9, "C15": 0.4, "C25": 0.0, "C35": -0.3, "C46": 0.3}}, "structure": {"cell": {"a": 7.456, "b": 10.42, "c": 7.452, "beta": 90.22}, "sites": [["Cu", "2a", 0, 0, 0], ["Ga", "2a", 0, 0.5124, 0], ["Ga", "2b", 0, 0.5002, 0.5], ["Ga", "2b", 0, 0.9876, 0.5], ["Ga", "4c", 0.2368, 0.7505, 0.2433], ["S", "4c", 0.0011, 0.3717, 0.2482], ["S", "4c", 0.012, 0.8708, 0.7521], ["S", "4c", 0.2472, 0.1271, 0.4948], ["S", "4c", 0.2471, 0.1297, 0.006]], "relaxed_in": "r²SCAN", "starting_structure": "a guess, made by putting other elements into another crystal's structure, and relaxing or resizing it with learned potentials"}, "ground_state": {"method": "r²SCAN", "program": "dft", "energy_above_hull_meV_per_atom": 0, "magnetic_order": "none"}, "notes_on_the_results": {"notes": ["The longitudinal e is largest in size along (x, y, z) = (−0.11, 0.62, 0.78), at −0.10 C/m². Of that, +0.61 comes from the electrons with the atoms held, and −0.71 from the atoms' shifts.", "A plate's most nearly longitudinal thickness vibration has a coupling k² of up to 0.1%, with the plate's normal along (x, y, z) = (−0.14, 0.62, 0.77). Along it, the static permittivity with the cell held is 9.4, and the stiffness against stretching is 110 GPa. A shear thickness vibration's k² is up to 0.2%, with the normal along (x, y, z) = (−0.59, 0.70, 0.41). Its motion is along (x, y, z) = (0.61, 0.13, 0.78), with an e of 0.09 C/m² in size and a stiffness at zero field of 43.5 GPa. The static permittivity along that normal is 9.4.", "In a film that its substrate holds in the plane, the transverse coefficient e₃₁,f, which is the charge on its faces for a stretch in the plane, is up to 0.12 C/m² in size, with the film's normal along b. With that normal, e₃₁,f is +0.12 C/m² for a stretch along (x, y, z) = (1.00, 0.00, 0.04), against −0.09 for one across that. Of the +0.12, −0.57 comes from the electrons with the atoms held, and +0.69 from the atoms' shifts. The harvesting figure e₃₁,f²/ε is up to 0.16 GPa, with the normal along b, where the film's relative permittivity is 9.9.", "In size, the largest longitudinal d is 1.1 pC/N, along (x, y, z) = (−0.12, 0.66, 0.74). The largest voltage coefficient g of a plate with electrodes on its faces, which is d over the free crystal's permittivity, both along its normal, is 13.7 mV m/N, along (x, y, z) = (−0.13, 0.64, 0.76). The largest shear coefficient of any cut is 2.3 pC/N in size, with the field along b, and the shear in the plane normal to the field. The hydrostatic coefficient, which is the polarisation that an equal pressure on all sides gives, is 0.2 pC/N in size. For a field along the polar axis, in whichever sense gives the larger result, the least of the three principal strain coefficients is −1.0 pC/N.", "The electrons' and the atoms' parts largely cancel, so e and the figures that follow from it are rough."]}, "run_times": {"this_property": ["r²SCAN DFPT Γ-point phonons, permittivity and Born charges with their ground state (14 atoms, 72 k-points, further k-points of its own for the field's response): 73 s on 16 vCPUs (AMD EPYC).", "r²SCAN single point with Berry-phase polarisation, 5 runs (14 atoms, 5×5×5 k-mesh): 42 to 54 s each on 4 vCPUs (Intel Xeon), summing to 4.0 min.", "r²SCAN single point with Berry-phase polarisation, 4 runs (14 atoms, 5×5×5 k-mesh): 18 to 26 s each on 16 vCPUs (Intel Xeon), summing to 85 s.", "Together these used 58 vCPU-minutes."]}}